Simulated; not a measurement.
{"formula": "Sc3Ni8Pt", "space_group": "R3m", "property": "magnetocrystalline anisotropy and orbital moments", "method": {"name": "r²SCAN with spin–orbit coupling, in the projected form, by second variation, summed by tetrahedra, without the spins' canting", "program": "dft", "known_error": "On 20 ferromagnetic metals in our tests, given their measured structures and orders, it had the measured easy direction for 16 and the anisotropy constant within a factor of two for 10, but another order can reverse its sign. r²SCAN has no unique form for spins that can tilt. On 60 random magnets with small cells, in the DFT code but with smearing, older PAW data and coarser k-meshes, the spin–orbit part in its multicollinear form, which we trust less, differed from the projected form's by a median of 21%, and had the other sign for 6."}, "notes": ["With so heavy an element, second variation can be a third off a self-consistent result.", "The anisotropy is for 0 K, and includes the dipolar energy. We haven't tested the orbital moments against measurements.", "An element's sites are numbered as they come in the structure."], "caution": "The crystal's structure or ground state is in some doubt; see the notes after the results.", "values": {"anisotropy_constant_MJ_per_m3": 0.21, "anisotropy_energy_meV_per_magnetic_atom": 0.026, "easy_axis": "c", "direction_is_clear_of_the_k_point_error": true, "spin_magnetisation_T": 0.12, "orbital_moments_μB": {"spins along c": {"Sc1": -0.002, "Sc2": -0.003, "Sc3": -0.002, "Ni1": 0.011, "Ni2": 0.02, "Ni3": 0.017, "Ni4": 0.015, "Pt": 0.034}, "spins along a": {"Sc1": -0.004, "Sc2": -0.004, "Sc3": -0.003, "Ni1": 0.023, "Ni2": 0.018, "Ni3": 0.015, "Ni4": 0.016, "Pt": 0.037}}}, "structure": {"cell": {"a": 4.788, "c": 23.593}, "sites": [["Sc", "3a", 0, 0, 0], ["Sc", "3a", 0, 0, 0.1315], ["Sc", "3a", 0, 0, 0.5172], ["Ni", "3a", 0, 0, 0.3199], ["Ni", "3a", 0, 0, 0.8197], ["Ni", "9b", 0.1672, 0.8328, 0.4033], ["Ni", "9b", 0.1683, 0.8317, 0.9025], ["Pt", "3a", 0, 0, 0.636]], "relaxed_in": "r²SCAN", "starting_structure": "a calculated one from the Alexandria database"}, "ground_state": {"method": "r²SCAN", "program": "dft", "energy_above_hull_meV_per_atom": 3, "magnetic_order": "ferromagnetic", "kind_of_order_is_decided_in_this_method": false}, "notes_on_the_results": {"notes": ["Spin–orbit coupling is added to the collinear state by second variation. In r²SCAN the spin moments within atomic spheres are Sc1 −0.08, Sc2 −0.09, Sc3 −0.08, Ni1 0.30, Ni2 0.32, Ni3 0.25, Ni4 0.29, Pt 0.07 μB.", "The easy axis is c. Spins at right angles to it, along a, cost 0.0261 meV per magnetic atom more, so K = 0.214 MJ/m³, to within about 0.052 from the k-points and how they are summed.", "In meV per magnetic atom, the energy along a less that along c is made of +0.0134 from spin–orbit coupling in second variation with smearing, +0.0126 from removing the smearing and +0.0001 from the dipolar fields between the atoms (without a sample's shape). Half the change in each element's spin–orbit energy is Sc +0.0000, Ni −0.0053, Pt +0.0191. That splits what two elements cause together equally between them, and would add up to the first part if second order were exact. The shares leave out what removing the smearing adds, so they are at best a rough guide to which element causes the anisotropy.", "Orbital moments are means over a site's atoms, projected on orthogonalised (Löwdin) atomic orbitals, in second variation, and positive where parallel to the atom's spin.", "The anisotropy field 2|K|/M would be 4.4 T and the hardness 4.29, but no field, magnetic hardness or energy product is given as a value where μ₀M is under 0.2 T.", "The dipolar part is summed over the spin density of the run without spin–orbit coupling. It leaves out each atom's field on itself, taking an atom to be all the points that lie nearest to it.", "In its projected form, r²SCAN sees the spin density only along the direction that is being tested, so a tilt of the spins away from that direction has no exchange field. Symmetry lets the spins cant when they lie along some of these directions. The projected form leaves out the energy of that canting, which can exceed the whole anisotropy, and reverse its sign.", "The finest k-mesh has 6,912 points. The directions' energies are summed on it by tetrahedra, which have no smearing but converge more slowly with the k-mesh. The density, the spin and orbital moments and the elements' shares have a Gaussian smearing of 0.1 eV. The PAW data and the cutoff, of 627 eV, are the defaults of the DFT code.", "The remaining notes are on the crystal's structure and ground state.", "The magnetic order is undecided, since the lowest states are too close to rank with confidence. DFT often gives a metal weak moments that the real one lacks, so this one's may not be real."]}, "run_times": {"this_property": ["r²SCAN single point (12 atoms, 256 k-points, spin-polarised): 53 s on 8 vCPUs (Intel Xeon).", "NumPy and SciPy, dipolar sum over the spin density: 7 s on 8 vCPUs (Intel Xeon).", "r²SCAN single point with force-theorem magnetic anisotropy, continued from the converged state, 2 runs (12 atoms, 256 k-points, spin-polarised): 8.6 min (2,048-point k-mesh for the non-self-consistent bands) and 21 min (6,912-point k-mesh for the non-self-consistent bands) on 8 vCPUs (Intel Xeon).", "Together these used 4.1 vCPU-hours."]}}